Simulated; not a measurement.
{"formula": "Sr2RhPdN", "space_group": "P4/mmm", "property": "band gap", "method": {"name": "HSE06, without phonons or spin–orbit coupling", "program": "dft", "known_error": "In our tests HSE06 closed several narrow gaps, of up to 0.3 eV, and an optical one of 0.75 eV. A zero can also be false where the real crystal has a lower symmetry."}, "notes": ["The calculation keeps the crystal's symmetry, so it could miss a gap that needs orbitals or charges to order, or atoms to pair."], "values": {"band_gap_eV": 0.0}, "structure": {"cell": {"a": 5.369, "c": 3.745}, "sites": [["Sr", "2e", 0, 0.5, 0.5], ["Rh", "1a", 0, 0, 0], ["Pd", "1c", 0.5, 0.5, 0], ["N", "1b", 0, 0, 0.5]], "relaxed_in": "r²SCAN", "starting_structure": "a calculated one from the Alexandria database"}, "ground_state": {"method": "r²SCAN", "program": "dft", "energy_above_hull_meV_per_atom": 37, "band_gap_eV": 0.0, "magnetic_order": "none"}, "run_times": {"this_property": ["HSE06 single point with band energies (5 atoms, 175 k-points, bands at 7 k-points): 16 s on 16 vCPUs (AMD EPYC).", "HSE06 single point (5 atoms, 175 k-points): 14 s on 16 vCPUs (AMD EPYC).", "Together these used 8.0 vCPU-minutes."]}}